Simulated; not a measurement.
{"formula": "PuI2F", "space_group": "R3m", "property": "orbital make-up of the electronic states", "method": {"name": "r²SCAN+rVV10, with Löwdin's projections of the states", "program": "our DFT code", "known_error": "In our tests on 61 crystals, our DFT code and VASP agreed within 0.05 eV on a centre and 1 point on a share nine times in ten, but another choice of orbitals often changes a share by 10 to 60% of itself, and typically moves a centre by 0.1 eV, or by 0.3 for an early metal's d and 0.7 for a metal's p."}, "notes": ["Our DFT code projects the states on free atoms' orbitals, made orthogonal by Löwdin's method, and our own script averages over energy, so counts and shares are approximate.", "A shell's centre is the mean energy of the middle 80% of its filled states, over all its element's atoms, and its marks are the means around their 10% and 90% points. Its count includes its share of the bonds, so a formally empty shell has one too.", "What a shell has below the lowest energy that is counted, as in the 2s bands of N, O and F, is left out, so its count can be short.", "Energies are from the valence-band top, and states are counted down to −12 eV. A shell may have gaps between its marks, so its centre is a mean and needn't be a level. Weight in a distant band can pull a mark far out, and the centre too.", "In reality the 5f states of Pu are much changed by spin–orbit coupling and by correlation, which are left out, so their figures are only a rough guide.", "The shares of the highest filled and the lowest empty state are means over any states that are degenerate with them. Those within 0.3 eV can differ, since a flatter band nearby can outweigh that state.", "The rest of the states lies in shells that aren't named, such as most elements' outer s, or in no orbital, as between the atoms. Most metals' empty p shells aren't projected on, so their neighbours' counts and shares take in part of that weight.", "The d shell of Pu is wide enough to take in part of the neighbours' states, so its weight in the filled states can be too high.", "These states are calculated without spin–orbit coupling, which would split I 5p.", "The remaining notes are on the crystal's structure and ground state.", "A partly filled 5f shell has several states in r²SCAN, and a calculation can end in one that is up to 0.1 eV per atom above the lowest, with another gap and another ranking of the magnetic orders.", "r²SCAN puts the filled 5f levels of plutonium too high and the empty ones too low, so the real gap may be much wider than r²SCAN's, as it was by 1.5 to 2 eV in our tests of three dioxides.", "With spin–orbit coupling a gap in r²SCAN+rVV10 is usually too narrow, so it needn't be nearer the real one than the gap without.", "r²SCAN+rVV10 can choose the wrong magnetic order, or give one to a crystal that really has none."], "caution": "The crystal's structure or ground state is in some doubt; see the notes after the results.", "structure": {"cell": {"a": 4.196, "c": 23.385}, "sites": [["Pu", "3a", 0, 0, 0], ["I", "3a", 0, 0, 0.2399], ["I", "3a", 0, 0, 0.4268], ["F", "3a", 0, 0, 0.6661]], "relaxed_in": "r²SCAN+rVV10", "starting_structure": "a calculated one from the Alexandria database"}, "values": {"filled_shells": {"Pu 6d": {"electrons_per_atom": 1.4, "centre_eV": -3.59, "lower_mark_eV": -6.8, "upper_mark_eV": -1.6}, "Pu 5f": {"electrons_per_atom": 5.2, "centre_eV": -1.03, "lower_mark_eV": -2.2, "upper_mark_eV": -0.2}, "I 5p": {"electrons_per_atom": 5.1, "centre_eV": -2.37, "lower_mark_eV": -3.4, "upper_mark_eV": -1.4}, "F 2p": {"electrons_per_atom": 5.5, "centre_eV": -6.37, "lower_mark_eV": -6.9, "upper_mark_eV": -4.9}}, "shares_within_0.3_eV_of_the_valence_band_top_percent": {"Pu 5f": 88, "I 5p": 9, "Pu 6d": 2, "F 2p": 1, "the rest": 1}, "shares_within_0.3_eV_of_the_conduction_band_bottom_percent": {"Pu 5f": 92, "I 5p": 5, "Pu 6d": 2, "F 2p": 1, "the rest": 1}, "shares_of_the_highest_filled_state_percent": {"Pu 5f": 81, "I 5p": 16, "Pu 6d": 2, "F 2p": 1, "the rest": 1}, "shares_of_the_lowest_empty_state_percent": {"Pu 5f": 93, "I 5p": 3, "Pu 6d": 3, "the rest": 1}, "other_spins_edge_below_the_valence_band_top_eV": 1.0, "other_spins_edge_above_the_conduction_band_bottom_eV": 1.45, "top_and_bottom_have_opposite_spins": false}, "ground_state": {"method": "r²SCAN+rVV10", "program": "our DFT code", "energy_above_hull_meV_per_atom": 0, "magnetic_order": "ferromagnetic", "kind_of_order_is_decided_in_this_method": false}, "notes_on_the_results": {"notes": ["The remaining notes are on the crystal's structure and ground state.", "The ground state's moments on plutonium are the spins alone, without the orbital moments that spin–orbit coupling brings. The real moments on plutonium, and their order, may be quite different, or they may vanish.", "The magnetic order is undecided, since the lowest states are too close to rank with confidence.", "A distortion to a lower symmetry strains the crystal by up to 0.3% and shifts atoms by up to 0.02 Å, which is averaged out in the structure that is given."]}, "run_times": {"this_property": ["Our DFT code, r²SCAN+rVV10 single point with density of states (4 atoms, 256 k-points, 1,792-point k-mesh for the density of states, spin-polarised): 2.3 min on 16 vCPUs (Intel Xeon)."]}}